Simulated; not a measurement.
{"formula": "Ba2NiGa", "space_group": "R3m", "property": "altermagnetism and spin splitting", "method": {"name": "r²SCAN+rVV10", "program": "dft", "known_error": "Its classing of a given order agreed with a second analysis for all 137 antiferromagnets in our tests, so it is as sure as the calculated order and structure."}, "caution": "The crystal's structure or ground state is in some doubt; see the notes after the results.", "structure": {"cell": {"a": 4.327, "c": 25.979}, "sites": [["Ba", "3a", 0, 0, 0], ["Ba", "3a", 0, 0, 0.1677], ["Ni", "3a", 0, 0, 0.4173], ["Ga", "3a", 0, 0, 0.7505]], "relaxed_in": "r²SCAN+rVV10", "starting_structure": "a calculated one from the Alexandria database"}, "values": {"is_altermagnet": false, "largest_spin_moment_within_a_sphere_μB": 0.06}, "ground_state": {"method": "r²SCAN+rVV10", "program": "dft", "energy_above_hull_meV_per_atom": 44, "magnetic_order": "antiferromagnetic"}, "notes_on_the_results": {"notes": ["In the calculated order, spins are opposed in 2/3 of the Ni–Ni pairs at 4.33 Å. The real crystal's pattern can be another.", "It isn't an altermagnet, since a translation takes one spin's atoms to the other's, which makes the two spins' bands the same at every k-point. None of the orders that were searched is one.", "The remaining notes are on the crystal's structure and ground state.", "Only some starts reach its moments, and DFT often gives such a metal moments that the real one lacks, so this one's may not be real.", "In its magnetic order, a distortion strains the crystal by up to 2.9% and shifts atoms by up to 0.08 Å, which is averaged out in the structure that is given."]}}